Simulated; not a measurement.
{"kind": "the pinning of a ferroelectric domain wall by a point defect", "material": "Hf₀.₅Zr₀.₅O₂ (ordered, in planes that alternate along c)", "phase": "the polar orthorhombic phase (Pca2₁), with its long axis a, its polar and spacer layers of oxygen stacked along b, and its polar axis c. Its non-polar parent is taken as the cubic fluorite", "condition": "on its own relaxed lattice", "wall": "180° wall on (100), with the tetragonal pattern reversed and the polar layers in register", "domains": "B is A under the operation (a,b,−c) about a cation's site of the cubic fluorite. The tetragonal pattern is the oxygen columns' alternating shift along a.", "route": "As the wall moves, the threefold oxygens pass through the cations' plane, into the next tetrahedron along c.", "defect": "La in place of Hf paired with a vacancy of O, with a charge of +1", "site": "at (0, 0, 0) and (0.25, −0.25, −0.25) of the non-polar parent's cell. The oxygen's site has 3 cation neighbours in A and 3 in B", "method": "Plane-wave PAW DFT at 0 K, with no applied field and no zero-point energy, in our DFT code, whose builds are named with the runs below. The main method is r²SCAN+rVV10, on whose forces the structures were relaxed. The periodic cell has 192 sites and two walls, and is 42 Å long. Its vectors are held at the clean cell's, midway through a step. The defect repeats every 7.1 Å along the wall, one to 51 Å², and every energy is for that area. A uniform background balances its charge, with no correction. Its images make a charged sheet, whose field can attract a wall that is more polarisable than a domain. One wall was put at 6 places, 2.6 Å apart. At each, the defect began on its own site, wherever the switching had carried that, and its diffusion wasn't searched. Deep in a domain the defect lies 12.3 Å or more from either wall. Each time DFT relaxed it, the learned potential PET-MAD then relaxed 11 shaken copies, and DFT tried the lowest other forms that it found, and those from the wall's other places, if any. PET-MAD also relaxed up to 29 starts each time with one nearby oxygen moved by about 1 Å. DFT tried up to three low forms from those, and any like forms from the other places, short of a hop, which lowered 1 of the 8 structures, by up to 0.05 eV. The cell's second wall has a slightly higher form than the first, and fell out of it in 2 of the relaxations. Each time it was put back and the cell relaxed again, so that its fall wouldn't count as the defect's. Switching carries one part of the defect along, and a wall that leaves it behind wasn't calculated. At its lowest place, the host's moves and any empty site count from a clean cell whose wall lies only about there, which can shift them by 0.1 Å or more. A climbing elastic band joins each place to the next. It began on the clean wall's path, and on another too where PET-MAD found a lower one from other orders of the moving rows. The values in r²SCAN, PBEsol, LDA and HSE06 are single points on the main method's structures, stretched to each one's own lattice, which tend to agree better than separate relaxations would. Our DFT code's energies are on a shifted 2×2×1 k-mesh, at a cutoff of 540 eV (510 in HSE06). Its search for lower electronic states was on for each of those points, which were closed shells, without spin.", "numerical_checks": "For 55 cases in AlN, GaN and ZnO, a cell of 1.5 or 2 times the area, with longer columns, changed 54 bindings by 0.012 eV on average (7% of their mean size, and 0.15 eV at most, though some under 0.04 eV rose by half or more), and one by 0.22 eV, or 46% (GaN's N vacancy with a charge of +3, which took another form in the wider cell). But the barrier through the defect, less the clean wall's, fell in 46 of the 47 that have one, on average by about 100% of its mean size, and in nine enough to change its sign. For three defects in PbTiO₃, at 2.25 times the area, those two changes were 27% and 87%. For six at HfO₂'s Pbca wall, at twice the area, they were 7% and 104%, and for a charged vacancy the second changed sign. At another of HfO₂'s (010) walls three bindings fell by 8 to 38%, most for a charged vacancy that had held the wall partway through a step. So barriers, and such bindings, hold only for the cell that is named. Other walls of fluorites, and the niobates, hadn't been compared so. In 16 cases VASP's bindings on the same structures differed by 4% on average. Three times as many shaken copies changed none of 15 defects in AlN, HfO₂ and PbTiO₃ by over 1 meV, but shakes can miss a lower form altogether. Only fluorites can have had such starts, and the method says if they did. ", "series": ["The 180° wall on (100), with the tetragonal pattern reversed and the polar layers in register, moving so that the threefold oxygens pass through the cations' plane, into the next tetrahedron along c, in Hf₀.₅Zr₀.₅O₂ (ordered, in planes that alternate along c), on its own relaxed lattice, with a defect at (0, 0, 0) and (0.25, −0.25, −0.25) of the non-polar parent's cell, in a supercell of 192 sites, changing the defect", "The 180° wall on (100), with the tetragonal pattern reversed and the polar layers in register, moving so that the threefold oxygens pass through the cations' plane, into the next tetrahedron along c, with La in place of a cation paired with a vacancy of O, with a charge of +1, at (0, 0, 0) and (0.25, −0.25, −0.25) of the non-polar parent's cell, in a supercell of 192 sites, changing the crystal"], "lab_check": "No measured wall energy, barrier or binding energy was found for HfO₂ or ZrO₂, so these values are unchecked. Of the first twelve 180° walls calculated in Hf₀.₅Zr₀.₅O₂, the main method's lowest is the one that is locally Pbca, which is the one that has been imaged (PMC8814215). That is a weak test, since earlier calculations agree. A preprint's line scans find more La at two of HfO₂'s walls than in the domains (arXiv:2603.15041), and our mark, set beforehand, was that La paired with a vacancy binds by over 0.05 eV at more than half of the walls. It does so at four of the six that were calculated, one of them by only 0.07 eV, and the other two give no binding, since the vacancy hops. That too is weak, as it tests only a sign, and our rule for telling a hop was settled after those runs.", "doubts": ["The defect's own distortion blurs where the wall lies, so the wall's places are only numbered, as the bands join them. A wall can slide as it relaxes, and several starts can end as one, so the numbered places needn't be those where it was put, nor evenly spaced.", "Some of these results are doubtful; see the notes after them."], "frame": "The wall lies in the xy plane, with the domain A above it and B below, and a step moves it upwards, so that B grows. From the non-polar parent, A's cations are shifted against its anions towards +x, and B's towards −x, and at a 90° wall both towards +z as well. A row is a line of atoms along x.", "meanings": "The binding energy is how far the lowest of the wall's places lies below the defect deep in the domain that it prefers. It's about zero or negative for a defect that repels the wall. It's counted from the named site, and another may be far lower even in a domain. The highest climb is the largest rise from any place to a later one as the wall passes, where steps beyond those calculated are taken to have the clean barrier.", "binding_energy_eV": {"r²SCAN+rVV10": 0.844, "r²SCAN": 0.893, "PBEsol": 0.836, "LDA": 0.817, "HSE06": 0.971}, "energy_deep_in_B_less_that_deep_in_A_eV": {"r²SCAN+rVV10": 0.195, "r²SCAN": 0.179, "PBEsol": 0.148, "LDA": 0.102, "HSE06": 0.112}, "clean_wall's_barrier_eV": {"r²SCAN+rVV10": 0.112, "r²SCAN": 0.105, "PBEsol": 0.116, "LDA": 0.138, "HSE06": 0.106}, "highest_climb_to_pass_the_defect_upwards_and_downwards_eV": {"r²SCAN+rVV10": [1.368, 1.005], "r²SCAN": [1.371, 1.028], "PBEsol": [1.287, 0.987], "LDA": [1.328, 1.006], "HSE06": [1.415, 1.095]}, "agreement": "The methods agree on the sign of the defect's binding energy to the wall, and span 16% of the largest value. The methods agree on the sign of the highest climb to pass the defect, in the harder direction, less the clean wall's barrier, and span 11% of the largest value.", "as_the_wall_passes": {"states": ["defect deep in A", "wall at place 1", "top of band 1", "wall at place 2", "top of band 2", "wall at place 3", "top of band 3", "wall at place 4", "top of band 4", "wall at place 5", "defect deep in B, in a changed form"], "energies_eV": {"r²SCAN+rVV10": [0.0, 0.061, 0.16, -0.539, -0.334, -0.844, 0.524, 0.389, 0.453, 0.291, 0.195], "r²SCAN": [0.0, 0.059, 0.135, -0.57, -0.342, -0.893, 0.478, 0.37, 0.418, 0.262, 0.179], "PBEsol": [0.0, 0.058, 0.151, -0.558, -0.351, -0.836, 0.451, 0.323, 0.398, 0.239, 0.148], "LDA": [0.0, 0.063, 0.189, -0.563, -0.375, -0.817, 0.511, 0.348, 0.45, 0.274, 0.102], "HSE06": [0.0, 0.059, 0.124, -0.636, -0.37, -0.971, 0.444, 0.352, 0.392, 0.228, 0.112]}}, "in_r²SCAN+rVV10": {"clean_wall_energy_mJ_per_m2": 250, "single_domain": {"lattice_Å": {"a": 5.251, "b": 5.039, "c": 5.063}, "change_of_polarisation_as_the_wall_passes_by_Berry_phases_µC_per_cm2": 134.4}, "deep_in_A": {"La in place of Hf": {"distances_to_the_nearest_counter_ions_Å": [2.19, 2.28, 2.33, 2.41, 2.41, 2.43, 2.69, 3.48], "Bader_charge": 2.12}, "a vacancy of O": {"distances_of_the_nearest_counter_ions_from_the_empty_site_Å": [2.03, 2.29, 2.42, 3.3]}, "from_the_first_part_to_the_second_Å": [-1.77, -0.78, 0.61], "furthest_move_of_a_host_atom": "O, by 0.44 Å"}, "deep_in_B": {"La in place of Hf": {"distances_to_the_nearest_counter_ions_Å": [2.29, 2.33, 2.35, 2.42, 2.43, 2.48, 2.53, 2.58], "Bader_charge": 2.15}, "a vacancy of O": {"distances_of_the_nearest_counter_ions_from_the_empty_site_Å": [2.07, 2.26, 2.41, 3.21]}, "from_the_first_part_to_the_second_Å": [-3.38, -0.74, 0.63], "furthest_move_of_a_host_atom": "O, by 1.18 Å"}, "at_the_lowest_of_the_wall's_places": {"La in place of Hf": {"distances_to_the_nearest_counter_ions_Å": [2.19, 2.25, 2.28, 2.43, 2.48, 2.51, 2.73, 2.85], "Bader_charge": 2.12}, "a vacancy of O": {"distances_of_the_nearest_counter_ions_from_the_empty_site_Å": [2.27, 2.3, 2.61, 3.0]}, "from_the_first_part_to_the_second_Å": [-2.48, -0.63, 0.52], "furthest_move_of_a_host_atom": "O, by 0.57 Å"}}, "from_the_last_filled_level_to_the_first_empty_one_on_the_k-mesh_deep_in_A_deep_in_B_and_at_the_lowest_place_eV": {"about": "The charged sheet bends the bands across this cell, which can narrow these by 1 eV or more, and in a squat cell its images can widen them. So they're neither the crystal's gap nor a lone defect's level.", "r²SCAN+rVV10": [2.95, 3.62, 3.46], "HSE06": [3.97, 4.7, 4.5], "with_the_walls_and_no_defect": {"r²SCAN+rVV10": 4.36, "HSE06": 5.48}}, "structure_in_r²SCAN+rVV10": {"about": "The atoms within 3.9 Å of the first-named part of the defect at the lowest of the wall's places, in Å from it.", "atoms": ["La 0.000 0.000 0.000", "O -1.001 -1.815 -0.703", "O 1.169 1.144 -1.542", "O 0.474 -0.725 2.105", "O -1.469 1.383 1.346", "O 1.177 1.770 1.287", "O -1.489 1.276 -1.571", "O 2.607 -0.616 0.548", "O 1.558 -1.516 -1.837", "Zr 2.341 2.298 -0.341", "Zr 2.312 0.239 2.484", "O -0.557 3.347 -0.682", "O -0.808 -0.854 -3.324", "Zr 2.506 -2.534 -0.212", "Zr -2.557 2.505 -0.212", "Hf -0.123 2.511 -2.589", "Hf -0.176 -2.615 -2.518", "O 1.112 -3.285 1.235", "Hf -0.195 -2.453 2.763", "Hf -0.151 2.546 2.734", "Zr 2.335 0.103 -2.965", "Zr -2.810 0.333 2.553", "Zr -2.722 -2.741 -0.341"]}, "notes_on_the_results": {"doubts": ["Deep in B the defect shifted 1 of the rows beside it by over a third of a reversal.", "In 1 of the 7 relaxed structures, which are marked below, a host atom lies over 1 Å from its place in the clean cell, so the defect has changed its form there. Any value that rests on them includes that change, which in so narrow a cell can take in a whole layer of oxygen. Such a layer can be half reversed, so the wall's places are then only nominal, a lower form at one place may have been refused as another's, and one step's barrier isn't like for like with other defects'.", "At its lowest place the wall is partway through a step. Holding it there costs more for a larger area, so the binding depends on the defects' spacing."]}, "run_times": ["r²SCAN+rVV10 relaxation of the unit cell in our DFT code, with starts or steps proposed by the learned potential PET-MAD, and its Berry phases (12 atoms): 55 s on 8 vCPUs (AMD EPYC).", "r²SCAN+rVV10 relaxations and elastic bands of a clean wall in our DFT code, with starts or steps proposed by the learned potential PET-MAD and a rough term for long-range fields (96 atoms): 1,049 s on 16 vCPUs (AMD EPYC).", "r²SCAN+rVV10 single points in our DFT code, with a search for lower electronic states, 3 runs (96 to 192 atoms): 514 to 2,456 s each on 16 vCPUs (AMD EPYC, Intel Xeon, Intel Xeon 6975P-C).", "r²SCAN+rVV10 relaxations and elastic bands of the clean wall in the defect's cell, in our DFT code, with starts or steps proposed by the learned potential PET-MAD (192 atoms): 2,527 s on 32 vCPUs (AMD EPYC).", "r²SCAN+rVV10 relaxations of the defect with the wall at one place, in our DFT code, with starts or steps proposed by the learned potential PET-MAD, 10 runs (191 atoms): 106 to 2,137 s each on 16 vCPUs (AMD EPYC, Intel Xeon).", "r²SCAN+rVV10 relaxations in our DFT code, where the defect's forms at the wall's places differed, from each other's, 2 runs (191 atoms): 3,127 to 6,124 s each on 16 vCPUs (AMD EPYC, Intel Xeon).", "a search by the learned potential PET-MAD for forms of the defect with one anion moved far, and r²SCAN+rVV10 relaxations in our DFT code of any low ones, 8 runs (191 atoms): 250 to 1,144 s each on 16 vCPUs (AMD EPYC, AMD EPYC 9755, AMD EPYC 9R45, Intel Xeon).", "r²SCAN+rVV10 elastic bands of one step of the wall, in our DFT code, with starts or steps proposed by the learned potential PET-MAD, 4 runs (191 atoms): 1,502 to 5,642 s each on 16 vCPUs (AMD EPYC, Intel Xeon).", "r²SCAN relaxation of the unit cell in our DFT code, with starts or steps proposed by the learned potential PET-MAD, and its Berry phases (12 atoms): 61 s on 8 vCPUs (AMD EPYC).", "r²SCAN single points in our DFT code, with a search for lower electronic states, 2 runs (191 to 192 atoms): 1,567 to 2,697 s each on 16 vCPUs (AMD EPYC, Intel Xeon 6975P-C).", "PBEsol relaxation of the unit cell in our DFT code, with starts or steps proposed by the learned potential PET-MAD, and its Berry phases (12 atoms): 62 s on 8 vCPUs (AMD EPYC).", "PBEsol single points in our DFT code, with a search for lower electronic states, 2 runs (191 to 192 atoms): 370 to 1,058 s each on 16 vCPUs (Intel Xeon, Intel Xeon Platinum 8488C).", "LDA relaxation of the unit cell in our DFT code, with starts or steps proposed by the learned potential PET-MAD, and its Berry phases (12 atoms): 55 s on 8 vCPUs (AMD EPYC).", "LDA single points in our DFT code, with a search for lower electronic states, 2 runs (191 to 192 atoms): 613 to 1,573 s each on 16 vCPUs (AMD EPYC 9755, Intel Xeon).", "HSE06 relaxation of the unit cell in our DFT code, with starts or steps proposed by the learned potential PET-MAD (12 atoms): 60 s on 8 vCPUs (AMD EPYC).", "HSE06 single points in our DFT code, with a search for lower electronic states (192 atoms): 3,895 s on 32 vCPUs (AMD EPYC).", "HSE06 single points in our DFT code, with a search for lower electronic states (191 atoms): 274 s on one H100."]}